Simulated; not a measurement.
{"formula": "NaScGa2I6", "space_group": "R3", "property": "relaxed structure and formation energy", "method": {"name": "r²SCAN+rVV10", "program": "our DFT code"}, "notes": ["A learned potential took the relaxation's first steps, and DFT finished it. No distortion of lower symmetry was looked for, except any that an order of spins or orbitals brings, so the crystal may be unstable against one.", "The values with spin–orbit coupling rest on a further run, with no atom moved. All the others leave it out. In our tests on six compounds, our DFT code and VASP differed by 0.01 eV per atom on average in the coupling's effect on the formation energy.", "The hull is built from a list of measured and predicted phases of these elements, in the same method. Most of those were relaxed by a learned potential and then loosely by DFT, which in a few left the potential's cell as it was.", "In our tests the cohesive energies of 22 transition metals missed by 0.4 eV per atom on average, and a compound carries its elements' errors in proportion.", "A label such as Ga1 counts that element's sites, in the structure's order.", "Our list of phases has no other structure of this formula, so none was compared.", "The gap of a halide in r²SCAN+rVV10 is typically 25 to 35% too narrow, by our tests."], "values": {"formation_energy_eV_per_atom": -0.941, "energy_above_hull_meV_per_atom": 91, "cohesive_energy_eV_per_atom": 2.95, "band_gap_eV": 1.76, "gap_is_direct": false, "least_direct_gap_eV": 1.77, "density_g_per_cm3": 4.32, "volume_Å3_per_atom": 37.23, "magnetic_order": "none", "formation_energy_with_spin_orbit_eV_per_atom": -0.926, "band_gap_with_spin_orbit_eV": 1.73, "least_direct_gap_with_spin_orbit_eV": 1.74, "dimensions_of_bonding": 3, "is_polar": true, "nearest_neighbours_Å": {"Sc–I": 2.87, "Na–I": 3.12, "Ga–I": 3.22}, "neighbours": {"Na": "6 I (3 at 3.12 and 3 at 3.22 Å) [NaI₆ octahedron, angles 87 to 97°]", "Sc": "6 I (3 at 2.87 and 3 at 2.91 Å) [ScI₆ octahedron]", "Ga1": "6 I (3 at 3.22 and 3 at 3.28 Å) [GaI₆ octahedron, angles 78 to 105°]", "Ga2": "6 I (3 at 3.22 and 3 at 3.23 Å) [GaI₆ octahedron, angles 77 to 103°]", "I1": "1 Sc at 2.87 Å, 1 Na at 3.22 Å and 2 Ga at 3.23 and 3.28 Å", "I2": "1 Sc at 2.91 Å, 1 Na at 3.12 Å and 2 Ga at 3.22 Å"}, "shortest_distances_of_other_pairs_Å": {"Na–Ga": 3.93, "Sc–Ga": 3.97}, "lowest_mixture_of_other_formulas": [{"formula": "NaGaI3", "space_group": "P2_1/m", "share_of_atoms": 0.5, "formation_energy_eV_per_atom": -0.915, "structure_is_by_analogy": true}, {"formula": "ScI3", "space_group": "R-3", "share_of_atoms": 0.4, "formation_energy_eV_per_atom": -1.437, "structure_is_by_analogy": true}, {"formula": "Ga", "share_of_atoms": 0.1}], "energy_above_that_mixture_meV_per_atom": 91}, "structure": {"cell": {"a": 7.904, "c": 20.639}, "sites": [["Na", "3a", 0, 0, 0], ["Sc", "3a", 0, 0, 0.4947], ["Ga", "3a", 0, 0, 0.3023], ["Ga", "3a", 0, 0, 0.8096], ["I", "9b", 0.0131, 0.3868, 0.2387], ["I", "9b", 0.0495, 0.687, 0.0766]], "relaxed_in": "r²SCAN+rVV10", "before_relaxation": {"source": "a calculated one from the Alexandria database", "space_group": "R3", "cell": {"a": 8.027, "c": 21.247}, "sites": [["Na", "3a", 0, 0, 0], ["Sc", "3a", 0, 0, 0.4938], ["Ga", "3a", 0, 0, 0.3045], ["Ga", "3a", 0, 0, 0.8103], ["I", "9b", 0.016, 0.3864, 0.2358], ["I", "9b", 0.0516, 0.6841, 0.0765]]}}, "notes_on_the_results": {"notes": ["Through its 6 I, Na shares a face with 1 Ga, edges with 3 Ga, and corners with 6 Sc and 3 Ga. Through its 6 I, Sc shares a face with 1 Ga, edges with 3 Ga, and corners with 6 Na and 3 Ga. Through its 6 I, Ga1 shares a face with 1 Sc, edges with 3 Na, and corners with 3 Sc and 6 Ga (Ga–I–Ga 120 to 129°). Through its 6 I, Ga2 shares a face with 1 Na, edges with 3 Sc, and corners with 3 Na and 6 Ga (Ga–I–Ga 120 to 129°).", "The formation energy is relative to bcc Na, hcp Sc (ferromagnetic in r²SCAN+rVV10, unlike the real metal; the moments lower that metal by about 40 meV per Sc atom), α-Ga and solid I₂.", "No moments survive from a start with parallel spins.", "The band gap is indirect, from Γ to the zone-boundary point k = (0.5, 0, 0.5). The least direct gap lies at Γ. Here k is in the reciprocal axes of the conventional cell."], "on_the_method": {"known_error": "On compounds with a large volume per atom in our tests, it missed measured formation enthalpies by 0.06 eV per atom and volumes by 1.7% on average. Its competing phases and elements may have used any of our builds. Put on one zero, their energies agreed within 0.13 meV per atom in nine of ten, but about one magnetic run in fifty ended in another state."}}, "run_times": {"relaxation_and_ground_state": ["The learned potential PET-MAD, first guess at the structure, which DFT may not use (10 atoms): 11 s on 4 vCPUs (Intel Xeon).", "Our DFT code, r²SCAN+rVV10 single point, 2 runs (10 atoms): 5 s (16 k-points) and 24 s (3×3×3 k-mesh, spin-polarised) on 4 vCPUs.", "Our DFT code, r²SCAN+rVV10 relaxation (10 atoms, 3×3×3 k-mesh, 6 steps): 23 s on 4 vCPUs (Intel Xeon).", "Our DFT code, r²SCAN+rVV10 relaxation (10 atoms, 5×5×5 k-mesh, 2 steps): 9 s on 16 vCPUs (Intel Xeon).", "Our DFT code, r²SCAN+rVV10 single point with band energies, 2 runs (10 atoms, 3×3×3 k-mesh): 9 s (bands at 35 k-points) and 12 s (bands at 53 k-points) on 16 vCPUs (Intel Xeon).", "Our DFT code, r²SCAN+rVV10 single point with band energies (10 atoms, 3×3×3 k-mesh, bands at 21 k-points): 19 s on 4 vCPUs (Intel Xeon).", "Our DFT code, r²SCAN+rVV10+SOC single point with band energies (10 atoms, 16 k-points, bands at 9 k-points): 9 s on 16 vCPUs (Intel Xeon).", "Together these used 16 vCPU-minutes."]}}